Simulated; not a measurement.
{"formula": "Sc4Pt5Ag", "space_group": "P4/mmm", "property": "orbital make-up of the electronic states", "method": {"name": "r²SCAN, with Löwdin's projections of the states", "program": "our DFT code", "known_error": "In our tests on 61 crystals, our DFT code and VASP agreed within 0.05 eV on a centre and 1 point on a share nine times in ten, but another choice of orbitals often changes a share by 10 to 60% of itself, and typically moves a centre by 0.1 eV, or by 0.3 for an early metal's d and 0.7 for a metal's p."}, "notes": ["Our DFT code projects the states on free atoms' orbitals, made orthogonal by Löwdin's method, and our own script averages over energy, so counts and shares are approximate.", "A shell's centre is the mean energy of the middle 80% of its filled states, over all its element's atoms, and its marks are the means around their 10% and 90% points. Its count includes its share of the bonds, so a formally empty shell has one too.", "Energies are from the Fermi level, and states are counted down to −12 eV, or −17 for Sc 3d. A shell may have gaps between its marks, so its centre is a mean and needn't be a level. Weight in a distant band can pull a mark far out, and the centre too.", "Densities of states are of both spins, and are converged to about 5%, except beside narrow peaks and in dips. Those at the Fermi level are averaged over about 0.1 eV, so beside a steep edge they take in its tail.", "The rest of the states lies in shells that aren't named, such as most elements' outer s, or in no orbital, as between the atoms. Most metals' empty p shells aren't projected on, so their neighbours' counts and shares take in part of that weight.", "The d shell of Sc is wide enough to take in part of the neighbours' states, so its weight in the filled states and at the Fermi level can be too high.", "These states are calculated without spin–orbit coupling, which would split Pt 5d."], "structure": {"cell": {"a": 3.403, "c": 14.919}, "sites": [["Sc", "2g", 0, 0, 0.1034], ["Sc", "2g", 0, 0, 0.3116], ["Pt", "1c", 0.5, 0.5, 0], ["Pt", "2h", 0.5, 0.5, 0.202], ["Pt", "2h", 0.5, 0.5, 0.3994], ["Ag", "1b", 0, 0, 0.5]], "relaxed_in": "r²SCAN", "starting_structure": "a calculated one from the Alexandria database"}, "values": {"filled_shells": {"Sc 3d": {"electrons_per_atom": 1.8, "centre_eV": -3.03, "lower_mark_eV": -5.4, "upper_mark_eV": -0.5}, "Pt 5d": {"electrons_per_atom": 9.0, "centre_eV": -3.61, "lower_mark_eV": -5.2, "upper_mark_eV": -2.0}, "Ag 4d": {"electrons_per_atom": 9.8, "centre_eV": -4.94, "lower_mark_eV": -6.1, "upper_mark_eV": -2.6}}, "states_at_the_fermi_level_per_eV_per_atom": 0.35, "mean_states_per_eV_per_atom_in_ranges_from_the_fermi_level": {"−1.5 to 0 eV": 0.37, "−0.3 to 0 eV": 0.35, "0 to 0.3 eV": 0.39, "0 to 1.5 eV": 0.74}, "shares_at_the_fermi_level_percent": {"Sc 3d": 45, "Pt 5d": 21, "Ag 4d": 1, "the rest": 33}, "states_at_the_fermi_level_per_eV_per_atom_of_its_element": {"Sc 3d": 0.39, "Pt 5d": 0.15, "Ag 4d": 0.021}}, "ground_state": {"method": "r²SCAN", "program": "our DFT code", "energy_above_hull_meV_per_atom": 33, "magnetic_order": "none"}, "notes_on_the_results": {"notes": ["Within 1.5 eV of the Fermi level the density of states, per eV and atom and averaged over about 0.1 eV, is highest (1.15) at the upper end of that range. Within 1.5 eV of the Fermi level it is lowest (0.34) at −0.50 eV."]}, "run_times": {"this_property": ["Our DFT code, r²SCAN single point with density of states (10 atoms, 300 k-points, 1,805-point k-mesh for the density of states): 17 s on 16 vCPUs (AMD EPYC)."]}}